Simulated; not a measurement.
{"material": "amorphous SiO₂/largely crystalline HfO₂ with an oxide layer of 50% Ac and 50% Sn", "family": "dipole layers between amorphous silica and largely crystalline hafnia", "design": {"dopant": "Ac", "codopant": "Sn", "share": 50}, "added_cations_1e14_per_cm2": {"Ac": 3.63, "Sn": 3.63}, "method": "Learned potentials made this structure. NEP89 quenched the two films, and PET-MAD relaxed them, and then, with every mass set to 25 u, melted the middle of the stack at 5000 K, held it at 3200 K for 4.5 ps, cooled it to 1400 K in 9 ps and then to 100 K, and relaxed it. r²SCAN at 500 eV (PAW, Γ point, dipole correction) then relaxed it for up to 12 steps, towards 0.12 eV/Å. Atoms tagged 0 stayed where the potentials put them, and those tagged 2 moved as one body. The undoped stacks' and crystalline oxides' values were calculated beforehand in the DFT code, with the same PAW files. A threshold shift is the vacuum step of a blank, which is the same stack with a layer of HfO₂, less this stack's.", "check_against_measurements": "This method missed its check: for six elements, differences between mean shifts were 0.32 V off, where 0.25 was allowed and predicting no change gives 0.44. That supports a large change's direction, and not its size. The other quantities are unchecked. No measured shift was compared for Ac. No measured shift was compared for Sn.", "limits": "There is no silicon channel, gate metal or fixed charge, and the layer was put at the interface by hand. The potentials have no explicit long-range electrostatics. PET-MAD's energies favour large dipoles more than r²SCAN's do, so it probably exaggerates differences between layers. The slab's free faces can set its gap. The melt's height is fixed by an assumed volume for each oxide, which the added thickness mostly repeats.", "note": "This is one small glass. Its step scatters from glass to glass by 0.6 to 1.2 V, depending on the layer, so only the mean of many is a prediction. A state's shares are as the DFT code divides it among the atoms, and another division would give other shares.", "zero_of_the_shifts": "The blank only adds HfO₂ to HfO₂, which should shift nothing, yet its vacuum step lies 0.26 ± 0.05 V from that of the stack with no layer, for an unknown cause. So the zero of these shifts is unsure by about that much, and those from the blank were mostly more negative than the measured ones.", "threshold_shift_of_all_cells_V": {"mean": -0.503, "standard_error": 0.077, "cells": 111, "mean_from_the_stack_with_no_layer": -0.244}, "r2SCAN": {"vacuum_step_hafnia_less_silica_eV": -2.736, "slab_gap_eV": 1.19, "highest_filled_state_shares": {"O": 0.95, "Si": 0.04, "Hf": 0.0, "Ac": 0.0, "Sn": 0.0}, "lowest_empty_state_shares": {"O": 0.57, "Si": 0.02, "Hf": 0.05, "Ac": 0.02, "Sn": 0.34}, "threshold_shift_V": 1.366, "largest_force_left_eV_per_angstrom": 0.758, "dopants": {"Ac": {"effective_coordination_number": 6.23, "oxygen_bond_angstrom": 2.566, "share_of_its_oxygens_on_Si": 0.38, "share_of_its_oxygens_on_Hf": 0.58}, "Sn": {"effective_coordination_number": 4.61, "oxygen_bond_angstrom": 2.011, "share_of_its_oxygens_on_Si": 0.29, "share_of_its_oxygens_on_Hf": 0.71}}, "Si_O_Si_bridges": 42, "oxygens_on_one_Si": 12, "O_O_bonds": 0}, "structure_from_the_learned_potentials": {"cell_angstrom": [10.5, 10.5, 30.0], "elements": "O O Si O O O O Si Si O O Si O O O Si O O Si Si Si O O Si O O O Si O O Si Si O O O O O Si Si O O O Si Si O O Si O O Si O O O O O O O O O Si O Si Si O O O O Si Si O O Si Hf O O O Hf Hf O O O Hf O Hf O Hf Hf O O Hf Hf O O O O Hf O O O O Hf Hf O Hf Hf O O O O O O O O O Hf Hf Hf Hf O O O O O Hf O O Hf O O O O Hf O O O Hf Hf O O O Hf O O O O O O O O O O Ac Ac O Sn O O Sn Sn O Sn Ac Ac O O O", "tags": "1000101110101100011011011111001100111011010100010001010111100101000010001122121211112122222221222112121221121122111212221221111111121222112212211111111111111111111111", "positions_angstrom": [[4.765, 5.181, 12.149], [0.514, 7.755, 8.192], [7.578, 5.099, 6.231], [5.448, 2.96, 7.585], [10.126, 10.498, 11.218], [6.96, 9.418, 6.013], [8.286, 7.043, 11.552], [8.36, 2.78, 11.394], [2.64, 0.562, 9.607], [1.35, 4.02, 5.646], [4.308, 0.371, 13.421], [0.034, 3.964, 6.631], [1.281, 1.403, 9.582], [4.751, 2.482, 11.955], [3.249, 5.728, 5.876], [6.077, 6.374, 8.484], [7.47, 6.648, 5.657], [9.701, 6.021, 9.716], [10.298, 1.172, 10.135], [3.808, 7.034, 6.641], [4.101, 3.89, 11.396], [7.576, 1.555, 10.593], [5.039, 7.69, 5.812], [9.677, 4.239, 16.317], [9.963, 5.352, 12.342], [8.028, 4.62, 16.36], [5.473, 0.182, 10.901], [4.641, 6.787, 12.502], [6.71, 7.757, 7.917], [0.316, 5.029, 7.822], [6.813, 0.221, 10.007], [4.421, 0.899, 11.882], [4.504, 6.445, 8.015], [2.979, 3.756, 7.718], [10.112, 5.425, 17.454], [3.029, 0.411, 11.16], [7.993, 4.317, 10.925], [4.164, 3.02, 8.542], [8.986, 5.641, 11.124], [10.391, 4.631, 14.964], [4.05, 3.232, 5.394], [1.73, 6.411, 9.964], [5.555, 2.891, 5.978], [0.443, 9.798, 12.443], [9.461, 0.794, 8.825], [3.743, 1.508, 8.95], [9.966, 0.881, 7.295], [7.345, 9.198, 10.353], [0.534, 10.145, 6.982], [2.902, 4.169, 6.126], [2.411, 9.718, 8.722], [6.256, 6.613, 10.048], [6.595, 4.036, 5.466], [4.273, 6.977, 14.056], [0.008, 2.388, 7.018], [4.904, 4.552, 16.317], [3.645, 7.452, 11.392], [1.817, 6.227, 12.718], [1.311, 8.591, 11.714], [0.559, 6.25, 8.833], [9.084, 4.483, 6.065], [6.953, 7.748, 11.018], [1.488, 8.949, 7.636], [4.572, 3.926, 9.81], [8.576, 0.774, 6.485], [6.12, 1.372, 5.803], [6.996, 5.216, 7.766], [7.029, 0.372, 6.739], [2.063, 7.138, 11.416], [2.605, 8.134, 6.75], [6.599, 0.377, 8.364], [6.583, 7.89, 6.293], [3.182, 3.421, 16.38], [2.636, 9.255, 20.983], [6.521, 5.453, 24.598], [1.602, 0.205, 22.792], [6.996, 3.71, 20.408], [2.713, 8.952, 23.074], [2.512, 4.005, 18.59], [9.379, 3.703, 22.594], [5.482, 5.224, 20.564], [3.7, 9.044, 19.289], [1.161, 0.639, 13.134], [3.719, 3.84, 20.24], [4.079, 1.955, 24.562], [1.347, 9.936, 16.905], [0.127, 0.201, 24.179], [4.132, 0.205, 22.598], [9.328, 1.954, 24.554], [2.716, 1.954, 23.083], [7.963, 5.452, 23.07], [9.326, 5.457, 24.55], [6.523, 8.948, 24.599], [5.505, 3.239, 19.116], [1.27, 1.953, 24.606], [5.378, 0.199, 24.183], [4.13, 3.702, 22.599], [6.47, 6.183, 18.062], [5.498, 8.488, 20.121], [6.849, 3.7, 22.791], [6.575, 6.842, 20.042], [5.376, 7.2, 24.177], [9.898, 10.472, 16.946], [5.377, 3.701, 24.184], [7.965, 1.952, 23.076], [4.782, 2.085, 16.82], [7.517, 0.156, 18.786], [1.6, 3.703, 22.793], [4.117, 9.498, 17.321], [0.511, 6.336, 19.723], [9.377, 7.201, 22.587], [6.849, 0.201, 22.789], [6.509, 9.303, 16.393], [7.295, 1.781, 16.865], [6.328, 3.521, 17.243], [0.124, 3.702, 24.182], [6.623, 10.405, 20.488], [2.713, 5.454, 23.076], [1.269, 5.455, 24.6], [9.381, 0.206, 22.592], [8.073, 5.503, 20.918], [4.127, 7.2, 22.592], [6.522, 1.949, 24.603], [5.725, 0.33, 17.431], [7.323, 1.832, 21.028], [2.505, 2.167, 20.886], [1.268, 0.298, 20.493], [2.135, 9.395, 15.129], [2.555, 5.157, 20.996], [2.525, 3.733, 11.48], [7.847, 8.767, 21.016], [0.124, 7.202, 24.174], [10.484, 9.334, 20.355], [1.596, 7.203, 22.782], [4.079, 8.95, 24.549], [7.963, 8.951, 23.068], [9.033, 1.452, 18.017], [2.073, 10.331, 18.768], [6.847, 7.202, 22.781], [1.271, 8.949, 24.599], [9.709, 7.634, 20.522], [9.328, 8.953, 24.544], [4.078, 5.455, 24.554], [8.696, 2.603, 12.924], [2.19, 1.27, 16.372], [1.036, 7.918, 17.087], [10.062, 9.037, 13.562], [8.203, 3.42, 18.901], [9.9, 2.629, 10.698], [10.377, 1.608, 19.636], [8.724, 7.597, 15.678], [0.702, 3.436, 12.887], [4.638, 7.268, 16.235], [2.378, 5.432, 16.324], [1.642, 6.241, 18.004], [10.035, 2.808, 16.912], [3.346, 7.175, 18.583], [2.672, 0.761, 14.456], [8.26, 9.642, 15.159], [2.749, 2.882, 14.526], [8.323, 6.53, 17.248], [0.346, 3.909, 20.295], [0.546, 7.01, 14.464], [4.991, 0.326, 19.4], [5.972, 7.74, 12.307], [8.427, 7.432, 19.007]]}, "structure_after_r2SCAN": {"cell_angstrom": [10.5, 10.5, 30.0], "elements": "O O Si O O O O Si Si O O Si O O O Si O O Si Si Si O O Si O O O Si O O Si Si O O O O O Si Si O O O Si Si O O Si O O Si O O O O O O O O O Si O Si Si O O O O Si Si O O Si Hf O O O Hf Hf O O O Hf O Hf O Hf Hf O O Hf Hf O O O O Hf O O O O Hf Hf O Hf Hf O O O O O O O O O Hf Hf Hf Hf O O O O O Hf O O Hf O O O O Hf O O O Hf Hf O O O Hf O O O O O O O O O O Ac Ac O Sn O O Sn Sn O Sn Ac Ac O O O", "tags": "1000101110101100011011011111001100111011010100010001010111100101000010001122121211112122222221222112121221121122111212221221111111121222112212211111111111111111111111", "positions_angstrom": [[4.796, 5.131, 12.113], [0.514, 7.755, 8.192], [7.578, 5.099, 6.231], [5.448, 2.96, 7.585], [10.118, 10.287, 11.166], [6.96, 9.418, 6.013], [8.303, 6.986, 11.577], [8.331, 2.678, 11.473], [2.656, 0.553, 9.616], [1.35, 4.02, 5.646], [4.383, 0.181, 13.368], [0.034, 3.964, 6.631], [1.268, 1.34, 9.669], [4.877, 2.389, 11.974], [3.249, 5.728, 5.876], [6.077, 6.374, 8.484], [7.47, 6.648, 5.657], [9.812, 5.953, 9.853], [10.279, 1.054, 10.153], [3.808, 7.034, 6.641], [4.213, 3.787, 11.369], [7.548, 1.478, 10.634], [5.039, 7.69, 5.812], [9.935, 3.68, 16.171], [9.972, 5.312, 12.512], [8.284, 4.053, 16.211], [5.445, 0.078, 10.828], [4.619, 6.737, 12.434], [6.71, 7.757, 7.917], [0.316, 5.029, 7.822], [6.817, 0.16, 9.987], [4.475, 0.817, 11.861], [4.504, 6.445, 8.015], [2.979, 3.756, 7.718], [10.338, 4.817, 17.38], [3.035, 0.388, 11.184], [8.045, 4.249, 11.034], [4.164, 3.02, 8.542], [9.037, 5.568, 11.237], [10.687, 4.212, 14.906], [4.05, 3.232, 5.394], [1.829, 6.4, 9.848], [5.555, 2.891, 5.978], [0.31, 9.588, 12.448], [9.461, 0.794, 8.825], [3.743, 1.508, 8.95], [9.966, 0.881, 7.295], [7.374, 9.144, 10.373], [0.534, 10.145, 6.982], [2.902, 4.169, 6.126], [2.411, 9.718, 8.722], [6.27, 6.571, 10.054], [6.595, 4.036, 5.466], [4.131, 6.888, 13.967], [0.008, 2.388, 7.018], [5.062, 3.998, 16.076], [3.629, 7.488, 11.365], [2.007, 5.841, 12.483], [1.131, 8.245, 11.964], [0.559, 6.25, 8.833], [9.084, 4.483, 6.065], [6.972, 7.689, 11.023], [1.488, 8.949, 7.636], [4.673, 3.884, 9.803], [8.576, 0.774, 6.485], [6.12, 1.372, 5.803], [6.996, 5.216, 7.766], [7.029, 0.372, 6.739], [2.105, 6.966, 11.342], [2.605, 8.134, 6.75], [6.599, 0.377, 8.364], [6.583, 7.89, 6.293], [3.328, 2.874, 16.315], [2.939, 8.634, 20.793], [6.773, 4.816, 24.428], [1.854, -0.432, 22.622], [7.281, 3.101, 20.275], [2.965, 8.314, 22.904], [2.815, 3.295, 18.43], [9.631, 3.066, 22.423], [5.723, 4.596, 20.473], [4.021, 8.474, 19.093], [1.077, 0.33, 13.182], [3.993, 3.193, 20.084], [4.331, 1.318, 24.392], [1.47, 9.46, 16.775], [0.379, -0.436, 24.009], [4.384, -0.432, 22.428], [9.58, 1.317, 24.383], [2.968, 1.317, 22.912], [8.215, 4.815, 22.9], [9.578, 4.82, 24.379], [6.775, 8.31, 24.428], [5.834, 2.675, 18.952], [1.522, 1.316, 24.436], [5.63, -0.438, 24.013], [4.382, 3.064, 22.428], [6.743, 5.362, 17.989], [5.781, 7.9, 19.966], [7.101, 3.063, 22.621], [6.792, 6.206, 19.983], [5.628, 6.562, 24.006], [9.965, 9.94, 16.623], [5.629, 3.063, 24.014], [8.217, 1.314, 22.905], [4.97, 1.581, 16.71], [7.771, -0.438, 18.562], [1.852, 3.065, 22.622], [4.674, 8.841, 17.15], [0.742, 5.754, 19.593], [9.629, 6.564, 22.416], [7.101, -0.436, 22.618], [6.891, 9.274, 15.788], [7.524, 1.378, 16.788], [6.498, 3.099, 17.056], [0.376, 3.065, 24.011], [6.893, 9.795, 20.294], [2.965, 4.817, 22.906], [1.521, 4.818, 24.43], [9.633, -0.431, 22.421], [8.317, 4.904, 20.76], [4.379, 6.563, 22.422], [6.774, 1.312, 24.432], [5.974, -0.092, 17.248], [7.585, 1.204, 20.848], [2.752, 1.514, 20.73], [1.597, -0.339, 20.31], [2.117, 9.005, 14.982], [2.821, 4.51, 20.811], [2.656, 3.524, 11.394], [8.111, 8.155, 20.852], [0.376, 6.565, 24.003], [10.774, 8.708, 20.173], [1.848, 6.566, 22.611], [4.332, 8.313, 24.378], [8.215, 8.314, 22.898], [9.208, 1.015, 17.942], [2.404, 9.702, 18.562], [7.099, 6.564, 22.611], [1.523, 8.312, 24.428], [9.932, 7.053, 20.37], [9.58, 8.316, 24.373], [4.33, 4.818, 24.383], [8.662, 2.435, 12.991], [2.383, 0.767, 16.333], [1.139, 7.458, 16.998], [9.772, 8.922, 13.598], [8.651, 2.811, 18.893], [9.86, 2.48, 10.762], [10.7, 0.919, 19.378], [8.893, 7.077, 15.659], [0.812, 3.177, 12.729], [4.776, 6.515, 16.069], [2.605, 4.951, 16.266], [1.795, 5.793, 17.87], [10.27, 2.224, 16.716], [3.546, 6.643, 18.4], [2.704, 0.384, 14.346], [8.733, 9.023, 15.27], [2.748, 2.452, 14.473], [8.568, 5.872, 17.179], [0.628, 3.275, 20.122], [0.759, 6.582, 14.221], [5.269, -0.211, 19.247], [5.975, 7.658, 12.312], [8.603, 6.861, 18.859]]}, "run_times": ["melt and quench of 2 cells with the learned potential PET-MAD, 64 runs (166 atoms): 2,729 to 7,114 s each on 4 vCPUs (AMD EPYC, Intel Xeon).", "r²SCAN relaxation, 127 runs (166 atoms): 375 to 3,554 s each on 16 vCPUs (AMD EPYC, Intel Xeon).", "HSE06 single point, 3 runs (166 atoms): 745 to 1,917 s each on 16 vCPUs (AMD EPYC, Intel Xeon)."]}